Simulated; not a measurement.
{"formula": "BaRhZnGa2", "space_group": "P4/mmm", "property": "orbital make-up of the electronic states", "method": {"name": "r²SCAN, with Löwdin's projections of the states", "program": "our DFT code", "known_error": "In our tests on 61 crystals, our DFT code and VASP agreed within 0.05 eV on a centre and 1 point on a share nine times in ten, but another choice of orbitals often changes a share by 10 to 60% of itself, and typically moves a centre by 0.1 eV, or by 0.3 for an early metal's d and 0.7 for a metal's p."}, "notes": ["Our DFT code projects the states on free atoms' orbitals, made orthogonal by Löwdin's method, and our own script averages over energy, so counts and shares are approximate.", "A shell's centre is the mean energy of the middle 80% of its filled states, over all its element's atoms, and its marks are the means around their 10% and 90% points. Its count includes its share of the bonds, so a formally empty shell has one too.", "In our tests against measurement (in arXiv:1505.05245 and arXiv:2007.11150), r²SCAN put the d states of Zn and Cd 1.6 to 3.2 eV too high.", "Energies are from the Fermi level, and states are counted down to −12 eV, or −17 for Ba 5p, Zn 3d, Ga 4s and Ga 4p. A shell may have gaps between its marks, so its centre is a mean and needn't be a level. Weight in a distant band can pull a mark far out, and the centre too.", "Densities of states are of both spins, and are converged to about 5%, except beside narrow peaks and in dips. Those at the Fermi level are averaged over about 0.1 eV, so beside a steep edge they take in its tail.", "The rest of the states lies in shells that aren't named, such as most elements' outer s, or in no orbital, as between the atoms. Most metals' empty p shells aren't projected on, so their neighbours' counts and shares take in part of that weight.", "The empty d shell of Ba is projected on for the shares, and not for the counts.", "The d shell of Ba is wide enough to take in part of the neighbours' states, so its weight at the Fermi level can be too high.", "These states are calculated without spin–orbit coupling, which would split Ba 5p."], "values": {"filled_shells": {"Ba 5p": {"electrons_per_atom": 5.9, "centre_eV": -14.0, "lower_mark_eV": -14.1, "upper_mark_eV": -13.4}, "Rh 4d": {"electrons_per_atom": 8.5, "centre_eV": -3.26, "lower_mark_eV": -5.0, "upper_mark_eV": -2.1}, "Zn 3d": {"electrons_per_atom": 10.0, "centre_eV": -7.39, "lower_mark_eV": -7.5, "upper_mark_eV": -7.2}, "Ga 4s": {"electrons_per_atom": 1.4, "centre_eV": -6.41, "lower_mark_eV": -8.0, "upper_mark_eV": -3.6}, "Ga 4p": {"electrons_per_atom": 2.3, "centre_eV": -2.67, "lower_mark_eV": -7.0, "upper_mark_eV": -0.4}}, "states_at_the_fermi_level_per_eV_per_atom": 0.65, "mean_states_per_eV_per_atom_in_ranges_from_the_fermi_level": {"−1.5 to 0 eV": 0.36, "−0.3 to 0 eV": 0.61, "0 to 0.3 eV": 0.48, "0 to 1.5 eV": 0.47}, "shares_at_the_fermi_level_percent": {"Ba 5d": 43, "Ga 4p": 28, "Rh 4d": 21, "Ga 4s": 2, "the rest": 7}, "states_at_the_fermi_level_per_eV_per_atom_of_its_element": {"Ba 5d": 1.4, "Rh 4d": 0.67, "Zn 3d": 0.011, "Ga 4s": 0.027, "Ga 4p": 0.45}}, "structure": {"cell": {"a": 4.801, "c": 4.913}, "sites": [["Ba", "1a", 0, 0, 0], ["Rh", "1d", 0.5, 0.5, 0.5], ["Zn", "1c", 0.5, 0.5, 0], ["Ga", "2e", 0, 0.5, 0.5]], "relaxed_in": "r²SCAN", "starting_structure": "a calculated one from the Alexandria database"}, "ground_state": {"method": "r²SCAN", "program": "our DFT code", "energy_above_hull_meV_per_atom": 44, "magnetic_order": "none"}, "notes_on_the_results": {"notes": ["Within 1.5 eV of the Fermi level the density of states, per eV and atom and averaged over about 0.1 eV, is highest (0.74) at −0.05 eV. It stays above half of that from −0.33 to +0.23 eV. Within 1.5 eV of the Fermi level it is lowest (0.14) at −0.60 eV."]}, "run_times": {"this_property": ["Our DFT code, r²SCAN single point with density of states, 2 runs (5 atoms, 448 k-points, 14×14×14 k-mesh for the density of states): 32 to 34 s each on 4 vCPUs (AMD EPYC).", "Of these, the runs added for the analysis of the shells (methods run: r²SCAN) used 2.1 vCPU-minutes.", "Of these, the runs added for the analysis of the Fermi level (methods run: r²SCAN) used 2.3 vCPU-minutes.", "A calculation may also rest on runs that weren't added for it."]}}